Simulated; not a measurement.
{"formula": "CsCaPSe4", "space_group": "P2_1/m", "property": "refractive index and optical absorption", "method": {"name": "r²SCAN+rVV10 by independent particles, moved to HSE06's gap, without excitons, local fields, phonons or spin–orbit coupling", "program": "dft", "known_error": "In our tests on 54 crystals with direct gaps over 1.2 eV, it missed the refractive index measured below the gap by 3% on average, while Abbe numbers were about a quarter too high, and absorption near the edge was often only half the measured."}, "notes": ["Local fields, which are strong in a molecule or a molecular ion, would lower the index most along its bonds, and can halve the birefringence.", "The onsets share the error of HSE06's gap. In our tests on 150 semiconductors to which it gave 1 to 4 eV, HSE06 missed the measured gap by 0.3 eV on average, and was up to about 1 eV too narrow in ionic ones.", "Coordinates of k are in the reciprocal axes of the conventional cell.", "The remaining notes are on the crystal's structure and ground state.", "The gap in r²SCAN+rVV10 is typically 20 to 30% too narrow, by our tests."], "structure": {"cell": {"a": 6.654, "b": 7.042, "c": 9.592, "beta": 109.4}, "sites": [["Cs", "2e", 0.2327, 0.25, 0.4323], ["Ca", "2e", 0.2657, 0.25, 0.9536], ["P", "2e", 0.6957, 0.25, 0.8262], ["Se", "2e", 0.8872, 0.25, 0.6786], ["Se", "2e", 0.8974, 0.25, 0.06], ["Se", "4f", 0.4829, -0.0002, 0.7874]], "relaxed_in": "r²SCAN+rVV10", "starting_structure": "a calculated one from the Alexandria database"}, "values": {"refractive_index_at_long_wavelengths": 2.22, "electronic_permittivity": 4.95, "refractive_index_at_589_nm": 2.34, "refractive_index_at_589_nm_by_polarisation": {"at 41° from c": 2.27, "along b": 2.37, "at 22° from a": 2.39}, "birefringence_at_long_wavelengths": 0.087, "birefringence_at_589_nm": 0.122, "abbe_number": null, "onset_of_direct_absorption_at_1_per_μm_eV": 2.98, "onset_above_band_gap_eV": 0.41, "onset_of_direct_absorption_at_10_per_μm_eV": 3.44, "direct_absorption_at_589_nm_per_μm": 0, "efficiency_of_an_ideal_solar_cell_0.5_μm_thick_by_direct_absorption_percent": 4.4}, "ground_state": {"method": "r²SCAN+rVV10", "program": "dft", "energy_above_hull_meV_per_atom": 2, "magnetic_order": "none"}, "notes_on_the_results": {"notes": ["Every transition is moved up by 0.62 eV, which makes the least direct gap 2.68 eV, as in HSE06. The band gap in HSE06 is 2.57 eV, and without phonons nothing is absorbed between the two.", "The transition across r²SCAN+rVV10's least direct gap, at the zone-boundary point k = (0.5, 0, 0), is weak: its Kane energy 2|p|²/m is 0.01 eV, as a mean over polarisations. The first transition at that point whose mean Kane energy is 1 eV or more lies 1.11 eV higher.", "Some polarisation reaches 1 per μm at 2.93 eV, and at 3.35 eV all of them do, a spread of 0.42 eV. The first polarisation lies along b and the last at 44° from c, 90° apart.", "Up to 10 eV, the mean ε₂, smoothed by 0.1 eV, has peaks of 5.5 at 5.2 eV, 7.6 at 7.7 eV and 5.5 at 8.7 eV.", "The mean index rises by 0.1085 from 656 to 486 nm, for an Abbe number of 12.4, which doesn't count, since the crystal absorbs at or near those wavelengths.", "Sunlight (AM1.5G) offers 5.4 mA/cm² above the band gap of 2.57 eV, of which a film 500 nm thick on a mirror, with no reflection at its front, absorbs 2.1 by direct transitions. With only the radiative loss of a perfect absorber with that gap, a film's efficiency would be 4.4%."]}, "run_times": {"this_property": ["HSE06 single point with band energies (14 atoms, 24 k-points, bands at 4 k-points): 44 s on 16 vCPUs (Intel Xeon).", "r²SCAN+rVV10 single point with independent-particle optics (14 atoms, 48 k-points, 24-point k-mesh for the optics, 173 bands, k·p interpolation between the k-points): 2.9 min on 4 vCPUs (Intel Xeon).", "r²SCAN+rVV10 single point with independent-particle optics (14 atoms, 48 k-points, 1 k-point for the optics, 37 empty bands): 84 s on 4 vCPUs (Intel Xeon).", "Together these used 29 vCPU-minutes."]}}